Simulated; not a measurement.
{"material": "amorphous SiO₂/largely crystalline HfO₂ with an oxide layer of 75% Ta and 25% Ga", "family": "dipole layers between amorphous silica and largely crystalline hafnia", "design": {"dopant": "Ga", "codopant": "Ta", "share": 75}, "added_cations_1e14_per_cm2": {"Ga": 1.81, "Ta": 5.44}, "method": "Learned potentials made this structure. NEP89 quenched the two films, and PET-MAD relaxed them, and then, with every mass set to 25 u, melted the middle of the stack at 5000 K, held it at 3200 K for 4.5 ps, cooled it to 1400 K in 9 ps and then to 100 K, and relaxed it. r²SCAN at 500 eV (PAW, Γ point, dipole correction) then relaxed it for up to 12 steps, towards 0.12 eV/Å. Atoms tagged 0 stayed where the potentials put them, and those tagged 2 moved as one body. The undoped stacks' and crystalline oxides' values were calculated beforehand in the DFT code, with the same PAW files. A threshold shift is the vacuum step of a blank, which is the same stack with a layer of HfO₂, less this stack's.", "check_against_measurements": "This method missed its check: for six elements, differences between mean shifts were 0.32 V off, where 0.25 was allowed and predicting no change gives 0.44. That supports a large change's direction, and not its size. The other quantities are unchecked. No measured shift was compared for Ga.", "limits": "There is no silicon channel, gate metal or fixed charge, and the layer was put at the interface by hand. The potentials have no explicit long-range electrostatics. PET-MAD's energies favour large dipoles more than r²SCAN's do, so it probably exaggerates differences between layers. The slab's free faces can set its gap. The melt's height is fixed by an assumed volume for each oxide, which the added thickness mostly repeats.", "note": "This is one small glass. Its step scatters from glass to glass by 0.6 to 1.2 V, depending on the layer, so only the mean of many is a prediction. A state's shares are as the DFT code divides it among the atoms, and another division would give other shares.", "zero_of_the_shifts": "The blank only adds HfO₂ to HfO₂, which should shift nothing, yet its vacuum step lies 0.26 ± 0.05 V from that of the stack with no layer, for an unknown cause. So the zero of these shifts is unsure by about that much, and those from the blank were mostly more negative than the measured ones. This layer's mean shift is negative from the blank and positive from the stack with no layer, so the calculation doesn't show which way it moves a threshold.", "threshold_shift_of_all_cells_V": {"mean": -0.124, "standard_error": 0.075, "cells": 127, "mean_from_the_stack_with_no_layer": 0.145}, "r2SCAN": {"vacuum_step_hafnia_less_silica_eV": -2.234, "slab_gap_eV": 4.062, "highest_filled_state_shares": {"O": 0.96, "Si": 0.02, "Hf": 0.01, "Ta": 0.01, "Ga": 0.01}, "lowest_empty_state_shares": {"O": 0.39, "Si": 0.0, "Hf": 0.57, "Ta": 0.03, "Ga": 0.0}, "threshold_shift_V": 0.869, "largest_force_left_eV_per_angstrom": 0.225, "dopants": {"Ga": {"effective_coordination_number": 4.13, "oxygen_bond_angstrom": 1.853, "share_of_its_oxygens_on_Si": 0.22, "share_of_its_oxygens_on_Hf": 0.56}, "Ta": {"effective_coordination_number": 5.14, "oxygen_bond_angstrom": 1.941, "share_of_its_oxygens_on_Si": 0.31, "share_of_its_oxygens_on_Hf": 0.52}}, "Si_O_Si_bridges": 41, "oxygens_on_one_Si": 14, "O_O_bonds": 0}, "structure_from_the_learned_potentials": {"cell_angstrom": [10.5, 10.5, 29.0], "elements": "O O O O O Si Si O Si Si Si Si O O O O O O Si O O O Si O Si Si O Si Si O O O O O O Si O O O O Si O O O O Si Si Si O O O Si Si Si O O O O O O O Si O O O Si O O Si Si O O Hf O O O Hf Hf O O O O Hf O O Hf O O Hf O Hf O O O Hf O O O O O Hf Hf O O O O O O O Hf O O O O O O O Hf Hf Hf Hf O O O O O Hf O O Hf Hf O O Hf Hf O O Hf Hf O Hf Hf O O O O O Ta O Ta O O Ta O O Ga Ta O O O O Ta O O O O O Ta Ga O", "tags": "00011101110100101100001110110011101000110001010010101100001001111000111112211211212111211122221112222112222221121112112221112222221211211211122111111111111111111111111111", "positions_angstrom": [[0.65, 7.372, 8.473], [7.923, 1.244, 8.702], [8.606, 9.774, 5.688], [0.158, 3.684, 11.818], [3.215, 10.006, 10.427], [7.869, 6.589, 9.862], [7.054, 9.508, 6.131], [5.313, 4.253, 11.683], [8.27, 2.809, 9.08], [5.111, 5.815, 11.422], [3.577, 5.791, 7.064], [5.76, 8.12, 12.903], [9.646, 9.429, 7.996], [1.666, 3.479, 5.136], [8.869, 7.891, 9.979], [0.365, 2.667, 7.235], [7.199, 7.66, 13.527], [0.931, 5.42, 10.13], [6.63, 6.561, 6.866], [2.725, 1.775, 6.758], [2.504, 6.864, 6.464], [7.392, 6.573, 8.311], [4.061, 10.299, 13.787], [1.185, 7.554, 14.894], [5.469, 3.27, 15.228], [6.426, 0.661, 8.439], [5.59, 0.481, 9.831], [10.159, 4.462, 10.468], [10.016, 9.482, 6.428], [9.395, 3.806, 5.364], [9.79, 3.174, 9.542], [6.446, 6.439, 10.655], [5.565, 8.916, 11.474], [0.58, 0.2, 6.245], [8.23, 1.954, 12.603], [1.262, 1.297, 7.248], [8.175, 3.65, 7.677], [7.003, 2.709, 5.437], [8.845, 5.408, 10.427], [1.406, 1.29, 11.252], [0.353, 3.848, 6.088], [1.536, 0.612, 8.676], [5.041, 6.431, 7.155], [2.56, 9.812, 13.544], [3.737, 4.37, 6.318], [1.798, 6.553, 15.967], [5.783, 1.675, 5.747], [3.136, 2.977, 5.753], [7.304, 3.171, 10.338], [4.432, 2.27, 5.02], [5.038, 9.026, 14.012], [7.929, 3.869, 6.09], [2.525, 5.104, 10.023], [1.696, 0.072, 10.197], [6.676, 9.743, 7.704], [6.801, 7.912, 5.962], [5.627, 1.62, 7.381], [6.175, 0.134, 5.305], [3.63, 6.021, 10.782], [0.434, 5.36, 6.705], [0.163, 8.031, 6.011], [10.191, 8.496, 9.219], [0.595, 9.359, 10.276], [5.028, 6.666, 12.81], [3.066, 6.946, 16.864], [0.928, 6.899, 6.918], [2.892, 5.455, 8.495], [7.207, 5.324, 5.98], [4.726, 10.256, 11.004], [1.57, 2.841, 11.739], [2.566, 3.578, 10.65], [5.119, 6.202, 18.522], [9.749, 4.755, 16.932], [1.583, 0.236, 21.968], [10.327, 8.341, 23.978], [4.251, 0.656, 17.809], [6.75, 7.464, 18.243], [3.33, 1.653, 22.451], [1.492, 0.578, 18.401], [8.948, 1.061, 18.407], [6.832, 0.283, 23.922], [0.211, 1.52, 20.387], [10.328, 6.901, 22.454], [3.358, 6.578, 20.294], [4.206, 0.55, 15.249], [8.469, 5.261, 19.877], [5.079, 8.016, 22.164], [10.013, 10.03, 13.662], [1.494, 10.051, 20.073], [8.747, 6.462, 18.17], [5.08, 9.489, 23.552], [8.591, 5.487, 21.968], [3.33, 0.283, 23.924], [8.576, 8.013, 22.166], [1.635, 2.56, 19.306], [3.156, 1.402, 20.317], [7.023, 10.019, 15.872], [6.826, 8.342, 23.98], [5.079, 2.767, 22.16], [6.831, 5.532, 23.923], [5.08, 4.238, 23.551], [1.477, 5.76, 19.871], [7.609, 4.84, 13.125], [10.332, 5.532, 23.928], [3.33, 5.534, 23.926], [3.33, 8.343, 23.978], [8.591, 0.236, 21.968], [1.582, 5.486, 21.968], [10.332, 0.281, 23.926], [1.052, 9.516, 14.76], [6.982, 1.491, 20.366], [8.58, 2.764, 22.166], [7.13, 6.716, 20.198], [6.718, 9.446, 20.356], [2.802, 4.167, 19.866], [1.579, 8.014, 22.167], [2.098, 5.15, 15.249], [3.616, 7.729, 18.566], [3.328, 6.904, 22.453], [6.827, 6.903, 22.454], [1.58, 9.488, 23.553], [9.055, 1.31, 15.581], [8.303, 3.963, 18.085], [6.793, 7.12, 16.3], [5.084, 0.24, 21.967], [10.332, 3.092, 23.975], [8.58, 9.487, 23.553], [6.828, 3.093, 23.977], [1.582, 2.764, 22.164], [1.582, 4.238, 23.553], [10.095, 8.0, 18.277], [3.332, 3.092, 23.977], [5.264, 8.827, 18.299], [4.831, 4.784, 19.899], [6.829, 1.654, 22.452], [1.559, 1.21, 15.254], [8.86, 5.662, 15.418], [8.583, 4.238, 23.552], [5.042, 0.035, 19.698], [0.141, 3.518, 15.75], [6.84, 2.65, 18.576], [10.331, 1.651, 22.451], [5.081, 5.489, 21.966], [6.22, 2.389, 16.421], [5.961, 4.812, 15.31], [4.56, 0.584, 12.419], [0.284, 4.277, 19.075], [1.954, 3.255, 15.164], [10.03, 9.389, 19.93], [7.216, 6.131, 14.739], [5.945, 2.674, 13.799], [8.212, 9.002, 18.348], [8.237, 10.406, 19.889], [1.508, 7.924, 19.051], [2.124, 2.7, 17.31], [5.644, 0.552, 16.49], [6.941, 3.362, 12.288], [3.872, 3.154, 15.423], [3.415, 9.335, 19.944], [2.059, 2.96, 13.285], [0.61, 6.322, 17.171], [8.562, 0.025, 16.807], [4.998, 3.2, 18.738], [2.204, 9.495, 16.539], [6.638, 0.557, 18.24], [10.186, 6.576, 20.342], [6.828, 4.122, 20.16], [2.618, 0.768, 16.812], [9.057, 0.988, 13.784], [10.014, 9.25, 16.613]]}, "structure_after_r2SCAN": {"cell_angstrom": [10.5, 10.5, 29.0], "elements": "O O O O O Si Si O Si Si Si Si O O O O O O Si O O O Si O Si Si O Si Si O O O O O O Si O O O O Si O O O O Si Si Si O O O Si Si Si O O O O O O O Si O O O Si O O Si Si O O Hf O O O Hf Hf O O O O Hf O O Hf O O Hf O Hf O O O Hf O O O O O Hf Hf O O O O O O O Hf O O O O O O O Hf Hf Hf Hf O O O O O Hf O O Hf Hf O O Hf Hf O O Hf Hf O Hf Hf O O O O O Ta O Ta O O Ta O O Ga Ta O O O O Ta O O O O O Ta Ga O", "tags": "00011101110100101100001110110011101000110001010010101100001001111000111112211211212111211122221112222112222221121112112221112222221211211211122111111111111111111111111111", "positions_angstrom": [[0.65, 7.372, 8.473], [7.923, 1.244, 8.702], [8.606, 9.774, 5.688], [0.172, 3.678, 11.806], [3.196, 10.041, 10.443], [7.87, 6.584, 9.851], [7.054, 9.508, 6.131], [5.308, 4.254, 11.729], [8.251, 2.81, 9.051], [5.117, 5.811, 11.428], [3.577, 5.791, 7.064], [5.878, 8.142, 12.755], [9.646, 9.429, 7.996], [1.666, 3.479, 5.136], [8.868, 7.886, 9.98], [0.365, 2.667, 7.235], [7.381, 7.67, 13.185], [0.934, 5.399, 10.119], [6.63, 6.561, 6.866], [2.725, 1.775, 6.758], [2.504, 6.864, 6.464], [7.392, 6.573, 8.311], [4.329, 10.371, 13.728], [1.46, 7.782, 14.78], [5.616, 3.356, 15.074], [6.426, 0.661, 8.439], [5.568, 0.512, 9.794], [10.156, 4.451, 10.454], [10.016, 9.482, 6.428], [9.395, 3.806, 5.364], [9.76, 3.144, 9.568], [6.443, 6.422, 10.642], [5.526, 8.893, 11.343], [0.58, 0.2, 6.245], [8.213, 1.821, 12.185], [1.262, 1.297, 7.248], [8.175, 3.65, 7.677], [7.003, 2.709, 5.437], [8.855, 5.403, 10.395], [1.354, 1.286, 11.245], [0.353, 3.848, 6.088], [1.536, 0.612, 8.676], [5.041, 6.431, 7.155], [2.83, 9.871, 13.507], [3.737, 4.37, 6.318], [1.9, 6.683, 15.829], [5.783, 1.675, 5.747], [3.136, 2.977, 5.753], [7.193, 3.259, 10.187], [4.432, 2.27, 5.02], [5.334, 9.114, 13.917], [7.929, 3.869, 6.09], [2.531, 5.098, 10.013], [1.674, 0.07, 10.187], [6.676, 9.743, 7.704], [6.801, 7.912, 5.962], [5.627, 1.62, 7.381], [6.175, 0.134, 5.305], [3.624, 5.997, 10.815], [0.434, 5.36, 6.705], [0.163, 8.031, 6.011], [10.185, 8.489, 9.212], [0.592, 9.351, 10.269], [5.099, 6.702, 12.808], [3.139, 6.835, 16.833], [0.928, 6.899, 6.918], [2.892, 5.455, 8.495], [7.207, 5.324, 5.98], [4.726, 10.27, 10.946], [1.584, 2.842, 11.686], [2.574, 3.552, 10.588], [5.273, 6.751, 18.23], [9.901, 4.951, 16.752], [1.726, 0.682, 21.654], [10.47, 8.787, 23.664], [4.431, 1.192, 17.682], [6.884, 7.868, 17.813], [3.473, 2.099, 22.137], [1.633, 0.861, 18.158], [9.08, 1.408, 17.948], [6.975, 0.729, 23.608], [0.362, 1.9, 20.069], [10.471, 7.347, 22.14], [3.479, 7.02, 19.958], [4.466, 0.651, 15.166], [8.508, 5.673, 19.604], [5.222, 8.462, 21.85], [10.282, 9.984, 13.246], [1.561, 10.35, 19.815], [8.799, 6.789, 17.859], [5.223, 9.935, 23.239], [8.734, 5.933, 21.654], [3.472, 0.729, 23.61], [8.719, 8.459, 21.852], [1.824, 2.919, 19.027], [3.386, 1.835, 20.043], [7.326, 10.304, 15.68], [6.969, 8.788, 23.667], [5.222, 3.213, 21.847], [6.974, 5.978, 23.609], [5.223, 4.684, 23.237], [1.652, 6.149, 19.485], [7.749, 4.791, 12.947], [10.475, 5.978, 23.614], [3.473, 5.98, 23.612], [3.473, 8.789, 23.664], [8.734, 0.682, 21.654], [1.725, 5.932, 21.655], [10.475, 0.727, 23.612], [1.195, 9.706, 14.549], [7.211, 1.978, 20.095], [8.723, 3.21, 21.852], [7.246, 7.164, 19.889], [6.853, 9.839, 20.102], [2.956, 4.57, 19.59], [1.722, 8.46, 21.853], [2.064, 5.285, 15.043], [3.71, 8.232, 18.122], [3.471, 7.35, 22.139], [6.97, 7.349, 22.14], [1.723, 9.934, 23.239], [9.422, 1.41, 14.975], [8.43, 4.27, 17.894], [6.922, 7.314, 15.931], [5.227, 0.686, 21.654], [10.474, 3.538, 23.661], [8.723, 9.933, 23.239], [6.971, 3.539, 23.663], [1.725, 3.21, 21.85], [1.725, 4.684, 23.239], [10.171, 8.297, 18.088], [3.475, 3.538, 23.664], [5.414, 9.311, 17.751], [4.941, 5.302, 19.559], [6.972, 2.1, 22.138], [1.729, 1.229, 15.164], [9.033, 5.792, 15.166], [8.726, 4.684, 23.238], [5.107, 0.441, 19.512], [0.256, 3.579, 15.703], [6.879, 3.056, 18.294], [10.474, 2.097, 22.137], [5.224, 5.935, 21.653], [6.399, 2.516, 16.259], [6.152, 4.886, 15.128], [4.732, 0.644, 12.333], [0.501, 4.586, 18.733], [2.063, 3.39, 15.062], [10.1, 9.763, 19.663], [7.384, 6.19, 14.468], [6.108, 2.645, 13.706], [8.367, 9.388, 17.999], [8.305, 10.823, 19.542], [1.608, 8.339, 18.78], [2.342, 2.921, 17.065], [5.866, 0.603, 16.464], [6.978, 3.343, 12.148], [4.004, 3.309, 15.193], [3.55, 9.704, 19.656], [2.12, 2.96, 13.207], [0.67, 6.596, 16.992], [8.937, 0.349, 16.392], [5.123, 3.827, 18.278], [2.758, 9.551, 16.626], [6.734, 0.912, 18.183], [10.323, 6.946, 19.98], [6.874, 4.559, 19.889], [2.869, 0.905, 16.663], [9.266, 0.917, 13.212], [10.36, 9.523, 16.365]]}, "run_times": ["melt and quench of 2 cells with the learned potential PET-MAD, 64 runs (170 atoms): 2,412 to 5,219 s each on 4 vCPUs (AMD EPYC, Intel Xeon).", "r²SCAN relaxation, 128 runs (170 atoms): 120 to 754 s each on 16 vCPUs (AMD EPYC, Intel Xeon).", "HSE06 single point, 4 runs (170 atoms): 473 to 785 s each on 16 vCPUs (AMD EPYC, Intel Xeon)."]}